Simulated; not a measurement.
{"formula": "K4Cu3PdF12", "space_group": "P4_2/mmc", "property": "Bader charges", "method": {"name": "r²SCAN+U (U = 3 eV on Cu), with Bader's analysis of the density", "program": "our DFT code", "known_error": "In our tests on over 100 crystals, our DFT code's and VASP's mean charges of an element differed by 0.01 e in the median, and by about 0.3 e at most, in perchlorates, where our DFT code's match a calculation with all the electrons."}, "notes": ["Sites are numbered by element in the order of the structure's list, and are given only where an element's atoms differ by 0.05 e or more.", "A Bader charge is not an oxidation state: in a salt it's usually smaller, and in an alloy it also counts how the atoms share the space.", "Our own script averages the atoms' charges, and gives any maximum of the density on a bond between two like atoms of a non-metal or metalloid to those atoms.", "The remaining notes are on the crystal's structure and ground state.", "r²SCAN+U can choose the wrong magnetic order, or give one to a crystal that really has none.", "Where Cu is beyond divalent, the gap and the moments can be false: r²SCAN with a U gave both to LaCuO₃, whose films are paramagnetic metals (Wang et al., arXiv:2504.07369, 2025).", "With a U, an order of the d orbitals can distort a crystal far more than it really does."], "caution": "The crystal's structure or ground state is in some doubt; see the notes after the results.", "values": {"mean_charges_e": {"K": 0.9, "Cu": 1.43, "Pd": 1.31, "F": -0.77}, "charges_of_unlike_sites_e": {"F1": -0.8, "F2": -0.78, "F3": -0.75, "F4": -0.76, "F5": -0.75, "F6": -0.79, "F7": -0.78}, "mean_basin_volumes_Å3": {"K": 18.2, "Cu": 8.6, "Pd": 13.8, "F": 13.6}}, "structure": {"cell": {"a": 8.241, "c": 8.119}, "sites": [["K", "8n", 0.2453, 0.2453, 0.25], ["Cu", "2a", 0, 0, 0], ["Cu", "2b", 0.5, 0.5, 0], ["Cu", "2c", 0, 0.5, 0], ["Pd", "2d", 0, 0.5, 0.5], ["F", "2e", 0, 0, 0.25], ["F", "2f", 0.5, 0.5, 0.25], ["F", "4i", 0, 0.5, 0.2366], ["F", "4j", 0.249, 0, 0], ["F", "4k", 0.2684, 0.5, 0.5], ["F", "4l", 0.2293, 0, 0.5], ["F", "4m", 0.2336, 0.5, 0]], "relaxed_in": "r²SCAN+U (U = 3 eV on Cu)", "starting_structure": "a calculated one from the Alexandria database"}, "ground_state": {"method": "r²SCAN+U", "program": "our DFT code", "energy_above_hull_meV_per_atom": 15, "magnetic_order": "antiferromagnetic", "kind_of_order_is_decided_in_this_method": null}, "notes_on_the_results": {"notes": ["The remaining notes are on the crystal's structure and ground state.", "The crystal's relaxation began in space group Im-3m with 20 atoms in the primitive cell, and didn't keep that symmetry.", "In rougher runs, whose k-points may differ, another magnetic order lies only 1.0 meV per Cu or Pd atom above the one that is given, and has a gap in r²SCAN+U that is about 0.4 eV narrower.", "The crystal has moments on Pd, which has no U, and in our tests on such compounds the gap in r²SCAN+U was typically a third of HSE06's."]}, "run_times": {"this_property": ["Our DFT code, r²SCAN+U single point with Bader charges (40 atoms, 5×5×5 k-mesh, spin-polarised): 4.5 min on 16 vCPUs (Intel Xeon)."]}}